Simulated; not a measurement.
{"formula": "Ni14SiP", "space_group": "P4/mmm", "property": "relaxed structure and formation energy", "method": {"name": "r²SCAN", "program": "dft", "known_error": "On magnetic metals in our tests, it missed measured formation enthalpies by 0.08 eV per atom and volumes by 2% on average. Its competing phases and elements may have used any of our builds. Put on one zero, their energies agreed within 0.13 meV per atom in nine of ten, but about one magnetic run in fifty ended in another state."}, "notes": ["A learned potential took the relaxation's first steps, and DFT finished it. No distortion of lower symmetry was looked for, except any that an order of spins or orbitals brings, so the crystal may be unstable against one.", "The hull is built from a list of measured and predicted phases of these elements, in the same method. Most of those were relaxed by a learned potential and then loosely by DFT, which in a few left the potential's cell as it was.", "In our tests the cohesive energies of 22 transition metals missed by 0.4 eV per atom on average, and a compound carries its elements' errors in proportion.", "The states at the Fermi level are averaged over about 0.1 eV.", "A label such as Ni1 counts that element's sites, in the structure's order.", "The formation energy is relative to ferromagnetic fcc Ni, diamond Si and black P (measured enthalpies usually start from red P or else from white P, which lies higher).", "Our list of phases has no other structure of this formula, so none was compared.", "r²SCAN can give a metal moments that are too large, or that the real one lacks, and can choose the wrong order."], "structure": {"cell": {"a": 4.935, "c": 6.873}, "sites": [["Ni", "1a", 0, 0, 0], ["Ni", "1c", 0.5, 0.5, 0], ["Ni", "2e", 0, 0.5, 0.5], ["Ni", "2f", 0, 0.5, 0], ["Ni", "8r", 0.2508, 0.2508, 0.2536], ["Si", "1b", 0, 0, 0.5], ["P", "1d", 0.5, 0.5, 0.5]], "relaxed_in": "r²SCAN", "before_relaxation": {"source": "a calculated one from the Alexandria database", "space_group": "P4/mmm", "cell": {"a": 4.998, "c": 6.906}, "sites": [["Ni", "1a", 0, 0, 0], ["Ni", "1c", 0.5, 0.5, 0], ["Ni", "2e", 0, 0.5, 0.5], ["Ni", "2f", 0, 0.5, 0], ["Ni", "8r", 0.2511, 0.2511, 0.2554], ["Si", "1b", 0, 0, 0.5], ["P", "1d", 0.5, 0.5, 0.5]]}}, "values": {"formation_energy_eV_per_atom": -0.142, "energy_above_hull_meV_per_atom": 77, "cohesive_energy_eV_per_atom": 4.72, "band_gap_eV": 0.0, "states_at_fermi_level_per_eV_per_atom": 1.27, "unenhanced_sommerfeld_coefficient_mJ_per_K2_per_mol_of_atoms": 3.0, "density_g_per_cm3": 8.74, "volume_Å3_per_atom": 10.46, "magnetic_order": "ferromagnetic", "kind_of_order_is_decided_in_this_method": true, "net_moment_μB_per_formula_unit": 7.41, "dimensions_of_bonding": 3, "is_polar": false, "nearest_neighbours_Å": {"Ni–Ni": 2.43, "Ni–P": 2.43, "Ni–Si": 2.44}, "neighbours": {"Ni1, Ni2 and Ni4": "12 Ni at 2.46 to 2.47 Å [cuboctahedron]", "Ni3": "8 Ni at 2.43 Å, 2 Si at 2.47 Å and 2 P at 2.47 Å", "Ni5": "1 P at 2.43 Å, 10 Ni at 2.43 to 2.48 Å and 1 Si at 2.44 Å", "Si": "12 Ni (8 at 2.44 and 4 at 2.47 Å) [cuboctahedron]", "P": "12 Ni (8 at 2.43 and 4 at 2.47 Å) [PNi₁₂ cuboctahedron]"}, "lowest_mixture_of_other_formulas": [{"formula": "Ni", "share_of_atoms": 0.5}, {"formula": "Ni3P", "space_group": "I-4", "share_of_atoms": 0.25, "formation_energy_eV_per_atom": -0.438, "structure_is_from": "the Materials Project"}, {"formula": "Ni3Si", "space_group": "Pm-3m", "share_of_atoms": 0.25, "formation_energy_eV_per_atom": -0.437, "structure_is_from": "the Materials Project"}], "energy_above_that_mixture_meV_per_atom": 77}, "run_times": {"relaxation_and_ground_state": ["The learned potential PET-OMat, first guess at the structure, which DFT may not use (16 atoms): 8 s on 4 vCPUs (AMD EPYC).", "r²SCAN single point, 13 runs (16 atoms): from 22 s (256 k-points, light settings) to 68 s (256 k-points, spin-polarised, light settings) on 4 vCPUs (Intel Xeon), summing to 11 min.", "r²SCAN single point, 2 runs (16 atoms, 1,280 k-points): 31 s and 57 s (spin-polarised) on 16 vCPUs (Intel Xeon).", "r²SCAN relaxation, 3 runs (16 atoms): from 14 s (216 k-points, 6 steps) to 92 s (1,280 k-points, spin-polarised, 5 steps) on 16 vCPUs (Intel Xeon), summing to 2.0 min.", "r²SCAN single point with band energies (16 atoms, 1,280 k-points, bands at 144 k-points, spin-polarised): 58 s on 16 vCPUs (Intel Xeon).", "Together these used 1.9 vCPU-hours."]}}